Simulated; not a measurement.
{"formula": "CaSc2S4", "space_group": "Pnma", "property": "elastic stiffness", "method": {"name": "r²SCAN, from the stresses under strains of about 1% with the atoms relaxed, at 0 K", "program": "dft", "known_error": "In our tests of r²SCAN on semiconductors and insulators without moments, the bulk modulus was typically 6% from the measured one (167 crystals), and the shear modulus 4%, mostly too high (57)."}, "notes": ["The constants are the independent ones, in Voigt's notation, with x along a and y in the plane of a and b.", "The first three moduli are a polycrystal's, as Hill's means of Reuss's and Voigt's bounds, and they give the sound speeds and the Debye temperature. The hydrostatic bulk modulus is a single crystal's, in the limit of zero pressure. The minimum conductivity is Cahill's estimate of what vibrations alone would carry in the same solid fully disordered, at high temperature, and isn't the crystal's.", "An elastically stable crystal can still have unstable vibrations.", "The remaining notes are on the crystal's structure and ground state.", "The gap in r²SCAN is typically 20 to 30% too narrow, by our tests."], "values": {"bulk_modulus_GPa": 76.8, "shear_modulus_GPa": 40.9, "young_modulus_GPa": 104, "poisson_ratio": 0.27, "elastically_stable": true, "elastic_constants_GPa": {"C11": 118, "C12": 41.2, "C13": 52.5, "C22": 152, "C23": 46.6, "C33": 145, "C44": 49.7, "C55": 33.0, "C66": 34.3}, "density_g_per_cm3": 2.95, "hydrostatic_bulk_modulus_GPa": 76.4, "bulk_modulus_bounds_GPa": [76.4, 77.3], "shear_modulus_bounds_GPa": [40.1, 41.7], "universal_anisotropy_index": 0.21, "bulk_over_shear_modulus": 1.88, "young_moduli_along_x_y_z_GPa": [94.5, 131, 116], "linear_compressibilities_along_x_y_z_per_TPa": [5.48, 3.98, 3.64], "longitudinal_sound_speed_km_per_s": 6.67, "transverse_sound_speed_km_per_s": 3.72, "mean_sound_speed_km_per_s": 4.15, "debye_temperature_K": 449, "minimum_lattice_thermal_conductivity_W_per_m_K": 1.0}, "structure": {"cell": {"a": 11.541, "b": 3.735, "c": 13.491}, "sites": [["Ca", "4c", 0.2399, 0.25, 0.1668], ["Sc", "4c", 0.0574, 0.25, 0.3879], ["Sc", "4c", 0.0857, 0.25, 0.9033], ["S", "4c", 0.0916, 0.25, 0.5748], ["S", "4c", 0.298, 0.25, 0.831], ["S", "4c", 0.3747, 0.25, 0.533], ["S", "4c", 0.4668, 0.25, 0.285]], "relaxed_in": "r²SCAN", "starting_structure": "a measured one from the Crystallography Open Database"}, "ground_state": {"method": "r²SCAN", "program": "dft", "energy_above_hull_meV_per_atom": 0, "magnetic_order": "none"}, "run_times": {"this_property": ["r²SCAN relaxation in a fixed cell for the elastic constants, 7 runs (28 atoms, 40 k-points): from 16 s (2 steps) to 37 s (5 steps) on 16 vCPUs (AMD EPYC), summing to 3.3 min."]}}